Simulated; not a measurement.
{"formula": "Ca3SiO5", "space_group": "R3m", "property": "vacancy", "of": {"defect": "Ca vacancy", "charge": 0}, "method": {"name": "r²SCAN supercell, relaxed in a fixed cell", "program": "dft", "known_error": "In 25 pure metals the vacancy's energy was 0.3 eV from the measured one on average and up to 1.1 eV off, and five vacancies other than O's in compounds with a gap were 0.2 to 1.1 eV too low; no alloy or metallic compound was checked, and of magnetic compounds only two oxides, whose O vacancies were 0.3 and 0.9 eV too high."}, "notes": ["Only the neutral defect was calculated, though in a crystal with a gap a charged one may cost less.", "An element's sites are numbered in the order in which the structure lists them.", "The remaining notes are on the crystal's structure and ground state.", "The gap in r²SCAN is typically 20 to 30% too narrow, by our tests."], "structure": {"cell": {"a": 7.028, "c": 25.459}, "sites": [["Ca", "9b", 0.158, 0.842, 0], ["Ca", "9b", 0.1745, 0.8255, 0.5463], ["Ca", "9b", 0.1749, 0.8251, 0.7792], ["Si", "3a", 0, 0, 0.2274], ["Si", "3a", 0, 0, 0.4492], ["Si", "3a", 0, 0, 0.6609], ["O", "3a", 0, 0, 0.0656], ["O", "3a", 0, 0, 0.2909], ["O", "3a", 0, 0, 0.3862], ["O", "3a", 0, 0, 0.5955], ["O", "3a", 0, 0, 0.8141], ["O", "3a", 0, 0, 0.9413], ["O", "9b", 0.1256, 0.8744, 0.6833], ["O", "9b", 0.2061, 0.7939, 0.8747], ["O", "9b", 0.2084, 0.7916, 0.1393]], "relaxed_in": "r²SCAN", "starting_structure": "a calculated one from the Materials Project"}, "values": {"formation_energy_with_its_atom_put_in_its_element_eV": null, "element_as": null, "change_of_net_moment_muB": null}, "ground_state": {"method": "r²SCAN", "program": "dft", "energy_above_hull_meV_per_atom": 60, "magnetic_order": "none"}, "notes_on_the_results": {"notes": ["Its energy isn't settled. Of the 70 atoms over 5.1 Å away, it moves 15 by more than the 0.5 Å that is allowed. The largest such move is O's 1.60 Å, so the supercell may be too small for it, or the crystal unstable. The crystal itself has a lower form, into which the defect lets it relax. With the atom put back, the supercell of 108 atoms relaxes to 26 meV per atom under the crystal, or 2.82 eV in all. There O has moved furthest, by 2.14 Å, and to within 0.1 Å the space group is P1. It changes the moments of atoms over 5.1 Å away by up to 0.7 μB, so either its own holes or electrons have settled far from it, or the whole supercell has turned magnetic. In a supercell of 108 atoms that repeats every 11.7 Å, the calculation gave 7.88 eV for the vacancy on Ca2, against fcc Ca (space group Fm-3m). The vacancy is set against the supercell relaxed without it, which lies 2.82 eV under the undistorted crystal. The cell's net moment changed by 2.00 μB. A lone vacancy's energy in this crystal may be very different, so nothing here counts as a value. A learned potential (PET-OMat) gave DFT its first guess. 12 further starting structures for DFT had a new bond between two of the vacancy's anions. Those gave no clearly lower form.", "The remaining notes are on the crystal's structure and ground state.", "Another structure of this formula, one from the Materials Project in space group P-1, lies 44 meV per atom below the crystal."]}, "run_times": {"this_property": ["The learned potential PET-OMat, relaxations of a supercell with a vacancy (107 atoms, 3 defect positions): 9.6 min on 16 vCPUs (Intel Xeon).", "r²SCAN relaxation in a fixed cell, 29 runs (4 k-points): from 58 s (107 atoms, 12 steps) to 4.1 min (107 atoms, spin-polarised, 19 steps) on 16 vCPUs, summing to 61 min.", "r²SCAN single point, 48 runs: from 35 s (107 atoms, 4 k-points, spin-polarised) to 4.8 min (107 atoms, 3×3×3 k-mesh, spin-polarised) on 16 vCPUs (AMD EPYC), summing to 50 min.", "r²SCAN single point, 2 runs (27 atoms): 10 s (16 k-points) and 33 s (108 k-points) on 4 vCPUs (AMD EPYC).", "Together these used 32 vCPU-hours.", "Its runs, timed or not, include those on the perfect crystal, but not any shared ones behind its element's energy."]}}